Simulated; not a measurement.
{"formula": "CaF2", "space_group": "Pnma", "property": "band gap", "method": {"name": "HSE06, without phonons or spin–orbit coupling, but for the values that name the coupling", "program": "dft"}, "notes": ["The remaining notes are on the crystal's structure and ground state.", "A real form can lie above another if it is made at high pressure or temperature. DFT can also misrank two forms, as r²SCAN puts rutile above anatase, and hcp Co above bcc."], "structure": {"cell": {"a": 5.927, "b": 3.563, "c": 6.972}, "sites": [["Ca", "4c", 0.2492, 0.25, 0.111], ["F", "4c", 0.3573, 0.25, 0.426], ["F", "4c", 0.479, 0.25, 0.8355]], "relaxed_in": "r²SCAN", "starting_structure": "a calculated one from the Materials Project"}, "values": {"band_gap_eV": 10.02, "gap_type": "direct", "valence_top_at": "Γ", "conduction_bottom_at": "Γ", "least_direct_gap_eV": 10.02, "band_gap_with_spin_orbit_eV": 10.01}, "measured": ["Measured on CaF2 (Fm-3m): band gap 12.0 eV (298 K).", "Measured on CaF2 (Fm-3m): band gap 12.0 eV.", "Measured on CaF2 (fluorite, Fm-3m): smallest direct gap 11.7 eV (single crystal, Γ15-Γ1 interband transition, above exciton peak, reflection spectra).", "Measured on CaF2 (Fm-3m): smallest direct gap 12.1 eV (far-UV reflectance)."], "ground_state": {"method": "r²SCAN", "program": "dft", "energy_above_hull_meV_per_atom": 35, "band_gap_eV": 8.73, "magnetic_order": "none"}, "notes_on_the_results": {"notes": ["The gap with spin–orbit coupling is HSE06's, less the 0.01 eV that the coupling takes from the gap in r²SCAN on this structure.", "The remaining notes are on the crystal's structure and ground state.", "The crystal lies 35 meV per atom above another structure of this formula, a measured one (COD 2300449) in space group Fm-3m."], "on_the_method": {"known_error": "In our tests on 19 halides to which it gave over 6 eV, HSE06 was 2 eV narrower than the measured gap on average."}}, "run_times": {"this_property": ["HSE06 single point (12 atoms, 32 k-points): 5 s on 16 vCPUs (AMD EPYC).", "r²SCAN+SOC single point with band energies (12 atoms, 60 k-points, with a search for the band edges over many further k-points): 7 s on 16 vCPUs (AMD EPYC).", "Together these used 3.2 vCPU-minutes.", "Of these, the runs added for a study of the band edges with spin–orbit coupling (methods run: r²SCAN+SOC) used 1.9 vCPU-minutes.", "A calculation may also rest on runs that weren't added for it."]}}